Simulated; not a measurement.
{"formula": "PbO2", "space_group": "Pa-3", "property": "vacancy", "of": {"defect": "Pb vacancy", "charge": 0}, "method": {"name": "r²SCAN supercell, relaxed in a fixed cell", "program": "dft", "known_error": "In 25 pure metals the vacancy's energy was 0.3 eV from the measured one on average and up to 1.1 eV off; no alloy or metallic compound was checked, and of magnetic compounds only two oxides, whose O vacancies were 0.3 and 0.9 eV too high."}, "notes": ["The values leave out spin–orbit coupling."], "caution": "The crystal's structure or ground state is in some doubt; see the notes after the results.", "structure": {"cell": {"a": 5.367}, "sites": [["Pb", "4a", 0, 0, 0], ["O", "8c", 0.3369, 0.3369, 0.3369]], "relaxed_in": "r²SCAN", "starting_structure": "a calculated one from the Materials Cloud three-dimensional crystals database, as copied in the data set Massive Atomic Diversity"}, "values": {"formation_energy_with_its_atom_put_in_its_element_eV": null, "element_as": null, "change_of_net_moment_muB": null}, "ground_state": {"method": "r²SCAN", "program": "dft", "energy_above_hull_meV_per_atom": 35, "magnetic_order": "none"}, "notes_on_the_results": {"notes": ["Its energy isn't settled. Of the 5 atoms over 4.9 Å away, it moves 1 by more than the 0.5 Å that is allowed. The largest such move is O's 0.64 Å, so the supercell may be too small for it, or the crystal unstable. With the atom put back, the supercell doesn't return to the crystal's state, but stays 0.37 eV above it. The electrons or holes that it frees crowd the bands of so small a supercell, which can make its energy far too high. In a supercell of 48 atoms that repeats every 9.3 Å, the calculation gave 5.65 eV for the vacancy, against fcc Pb (space group Fm-3m). Relaxed again without the vacancy, the supercell stays 0.37 eV above the undistorted crystal, so the vacancy is set against the undistorted one, with only 0.05 eV taken off for that. A lone vacancy's energy in this crystal may be very different, so nothing here counts as a value. A learned potential (PET-OMat) gave DFT its first guess.", "The remaining notes are on the crystal's structure and ground state.", "The crystal lies 35 meV per atom above another structure of this formula, a measured one (COD 9014175) in space group P4_2/mnm.", "The ground state's bands, in r²SCAN, touch or overlap only slightly, and that functional can close a real gap."]}, "run_times": {"this_property": ["The learned potential PET-OMat, relaxations of a supercell with a vacancy (47 atoms, 1 defect position): 58 s on 16 vCPUs (Intel Xeon).", "r²SCAN relaxation in a fixed cell, 3 runs (3×3×3 k-mesh): from 24 s (47 atoms, 8 steps) to 1.7 min (47 atoms, 15 steps) on 16 vCPUs (AMD EPYC), summing to 3.5 min.", "r²SCAN single point, 2 runs (12 atoms): 5 s (108 k-points) and 13 s (1,024 k-points) on 4 vCPUs (AMD EPYC).", "r²SCAN single point, 3 runs: from 12 s (47 atoms, 3×3×3 k-mesh) to 3.8 min (48 atoms, 256 k-points) on 16 vCPUs (AMD EPYC), summing to 7.2 min.", "Together these used 3.2 vCPU-hours.", "Its runs, timed or not, include those on the perfect crystal, but not any shared ones behind its element's energy."]}}